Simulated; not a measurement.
{"formula": "Y2Si2O7", "space_group": "P2_1/m", "property": "point defect", "of": {"defect": "interstitial H"}, "method": {"name": "DD-RSH-CAM supercell at one k-point, with the atoms held where r²SCAN left them after a search in PBEsol, and corrected for its size", "program": "VASP 6.6.1, with our DFT code for the band gap and the permittivities, and pydefect 0.10.1 for the correction", "known_error": "Hydrogen's levels were 0.13 eV from measured ones on average in eight semiconductors, though in wide gaps it came out deep where a shallow state is also seen."}, "notes": ["Charges from +1 to −1 were calculated, in a supercell of 66 atoms whose images lie 9.5 Å apart. There, at one mean-value k-point, away from Γ, VASP relaxed eleven defect structures with PBEsol, and then, with r²SCAN, the best at each charge that the defect held. A relaxation stops, often at its first step in the second functional, once it is predicted to gain under 4 meV more in the first or 8 meV in the second, and that gain is counted. One that runs out of steps may have up to 50 meV left. The size correction (after Kumagai and Oba) uses a static permittivity of 8.8 to 10.1 by axis.", "Only its likeliest places were calculated, so a lower one may have been missed. Only the nearest neighbours are listed, so longer bonds may be left out.", "In our tests on nine oxides of Zn, Cd or main-group metals, DD-RSH-CAM's gap was always wider than the measured one, by 0.7 eV on average. So this gap may be too wide, and levels may lie nearer one edge or both than is given.", "The remaining notes are on the crystal's structure and ground state.", "A real form can lie above another if it is made at high pressure or temperature. DFT can also misrank two forms, as r²SCAN puts rutile above anatase, and hcp Co above bcc.", "The gap in r²SCAN is typically 20 to 30% too narrow, by our tests."], "caution": "The crystal's structure or ground state is in some doubt; see the notes after the results.", "structure": {"cell": {"a": 5.039, "b": 8.074, "c": 7.342, "beta": 108.82}, "sites": [["Y", "4f", 0.2296, 0.0079, 0.2521], ["Si", "2e", 0.1532, 0.25, 0.5732], ["Si", "2e", 0.7131, 0.25, 0.1326], ["O", "2e", 0.4279, 0.25, 0.1856], ["O", "2e", 0.9288, 0.25, 0.6872], ["O", "2e", 0.9897, 0.25, 0.3354], ["O", "4f", 0.2173, 0.5847, 0.9663], ["O", "4f", 0.3305, 0.0805, 0.5934]], "relaxed_in": "r²SCAN", "starting_structure": "a calculated one from the Materials Project"}, "values": {"host_band_gap_eV": 9.06, "stable_charges": [1, -1], "transition_levels": [{"charges": "+1/-1", "above_valence_band_eV": 5.75, "below_conduction_band_eV": 3.31}]}, "ground_state": {"method": "r²SCAN", "program": "our DFT code", "energy_above_hull_meV_per_atom": 6, "magnetic_order": "none"}, "notes_on_the_results": {"notes": ["VASP then ran DD-RSH-CAM on three of the defect's structures and on the perfect cell, with the atoms held. Those are the states that were stable in r²SCAN or might become so, and the hybrid hasn't tested any other charge. The valence-band top is the perfect cell's highest level, moved by r²SCAN's step from its k-point to the true top, and the gap of 9.1 eV is DD-RSH-CAM's by our DFT code. DD-RSH-CAM's share of exact exchange falls from 100% at short range to 32% at long range, which is the inverse of the crystal's electronic permittivity, and is half way between at 0.3 Å.", "As the Fermi level rises through the gap, the defect's charge goes from +1 to −1. (+1/−1) lies 5.75 eV above the valence-band top and 3.31 eV below the conduction-band bottom. It takes more than one electron at once (negative U), and there the charge 0 lies 1.25 eV higher.", "Counting from the valence-band top, the study from r²SCAN's energies, in HSE06's gap of 7.1 eV, has (+1/−1) at 4.12 eV. That puts (+1/−1) 2.95 eV below HSE06's conduction-band bottom.", "At a charge of +1, it has 1 O at 1.01 Å. At a charge of −1, it has 1 Si at 1.59 Å.", "The remaining notes are on the crystal's structure and ground state.", "The crystal lies 6 meV per atom above another structure of this formula, a measured one (COD 2013549) in space group C2/m."]}, "run_times": {"this_property": ["Our DFT code, r²SCAN DFPT permittivity and Born charges with their ground state (22 atoms, 36 k-points, further k-points of its own for the field's response): 42 s on 4 vCPUs (Intel Xeon 6975P-C).", "Our DFT code, RPA@r²SCAN dielectric matrix at one q-point with its ground state (22 atoms, 3 k-points, 1,179 empty bands, 150 eV screening cutoff): 16 s on 16 vCPUs (AMD EPYC).", "Our DFT code, DD-RSH-CAM single point (22 atoms, 24 k-points): 67 s on 16 vCPUs (Intel Xeon).", "Our DFT code, DD-RSH-CAM's screened stand-in single point with band energies (22 atoms, 24 k-points, bands at 1 k-point): 49 s on 16 vCPUs (AMD EPYC).", "Our DFT code, r²SCAN single point (22 atoms, 36 k-points): 6 s on 4 vCPUs (AMD EPYC 9R45).", "Our DFT code, HSE06 single point with band energies (22 atoms, 24 k-points, bands at 1 k-point): 43 s on 16 vCPUs (AMD EPYC).", "Our DFT code, r²SCAN single point with band energies (22 atoms, 72 k-points, bands at 4 k-points): 31 s on 4 vCPUs (Intel Xeon Platinum 8259CL).", "Our DFT code, r²SCAN DFPT Γ-point phonons, permittivity and Born charges with their ground state (22 atoms, 36 k-points, further k-points of its own for the field's response): 3.3 min on 4 vCPUs (Intel Xeon Platinum 8259CL).", "pydefect, finite-size charge corrections, 13 runs: 2 to 3 s each on 4 vCPUs (AMD EPYC), summing to 37 s.", "Its runs, timed or not, include those on the perfect crystal, and the semilocal search for the defect's structures."]}}